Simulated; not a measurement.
{"defect": "a vacancy of O", "place": "9.4 Å from the electrode's outer plane at interface 2, in the amorphous ZrO₂", "stack": "amorphous ZrO₂ between TiN(001) electrodes", "series": ["A vacancy of O, in a stack of amorphous ZrO₂ between TiN(001) electrodes, by its depth", "A vacancy of O in the middle of the oxide, for amorphous ZrO₂ between electrodes, by the electrode"], "model": "The clean cell has 286 atoms and an area of 116 Å², with sides of 10.8 and 10.8 Å. It repeats the electrode and the oxide with no vacuum, so it's a shorted capacitor with two interfaces, whose outer planes of metal are 19.0 Å apart. The electrode is 5 atomic planes of rock-salt TiN(001). It has r²SCAN's lattice. The oxide has its exact formula, with no further oxygen for the electrode. So thin a glass lies partly in layers along the electrodes. The learned potential PET-MAD melted the oxide and cooled it over 19 ps to its bulk's density, with springs that kept the electrode whole and the layers from mixing. r²SCAN took the lowest of 2 such stacks, moved oxygen between its faces and its middle to let out a frozen charge, tried 28 local disturbances on it (none of the last round lowered it by over 0.06 eV), and relaxed its atoms and period. It is one model, and a real interface has many structures. A barrier comes from a straight line through the oxide's inner potentials, extended towards the metal, though in a glass they can bend. ", "method": "Plane-wave PAW DFT, with waves that fade out about a cutoff of 510 eV and end at 561, a shifted 2×2×1 k-mesh and 0.2 eV of Gaussian smearing, extrapolated to none. The meta-GGA r²SCAN and the screened hybrid HSE06 each relaxed all the atoms, and the meta-GGA LAK is a single point on r²SCAN's structures. Each functional's last run had a search for lower electronic states, and a free spin unless a note says otherwise. A hybrid gives the oxide the widest gap of these, and is the least suited to the metal. The learned potential PET-MAD relaxed 11 starts at this site. r²SCAN relaxed 3 of the resulting forms and the unrelaxed site, and then the lowest with its ions moved as for a higher and a lower charge. HSE06 began from r²SCAN's lowest, from any near rival of another charge, from the unrelaxed site, and with those moves if a level lay near the Fermi level. Before r²SCAN's lowest form was chosen, another learned potential relaxed 64 distortions of the best so far, which gave no new form to try. The lattice is the clean stack's. Every formation energy includes r²SCAN's step to a 4×4×1 mesh, which is −0.02 eV. The oxide's band edges are its bulk's in the same functional, lined up by the potential at its inner atoms. A glass's lie in the tails of its bands. The cell is neutral, so any charge on the defect comes from the electrodes, whose Fermi level sets it. Every value is for this cell's 8.6 × 10¹³ defects per cm², with no correction to a lone defect. Inside the oxide that density favours smaller charges, lowers a positive defect's levels and raises a negative one's. No value has vibrations or temperature.", "known_errors": "Against 10 measured barriers for electrons, in stacks with stoichiometric interfaces, HSE06 was 1.34 eV off on average (42% of their size), mostly too low. That failed our check, as it did no better between like cases than predicting no change. Against 8 measured barriers for electrons, in stacks with oxidised interfaces, HSE06 was 0.80 eV off on average (25% of their size), mostly too low. That failed our check, as it did no better between like cases than predicting no change. A defect's shift of the barrier had the measured sign in 9 of 9 cases in HSE06, as a median over sites, though 7 of those medians were under 0.1 eV. No formation energy or size of a shift was checked. Where this model's barriers differ from a real gate's, a defect inside the oxide can take another charge there, and its energy differs by about its charge times that. In r²SCAN, doubling the cell's area (at one k-point) lowered the formation energies of charged defects inside the oxide by 0.07 to 0.21 eV in HfO₂ (four cases, averaging 3.5% of their mean size) and by 0.4 to 0.5 eV in SiO₂ (three, 23%). It moved two in amorphous Al₂O₃ by −0.1 and +0.7 eV, the second of which had rebuilt the small cell's glass, and two at an interface by up to 0.06 eV. A harder search, from other random starts, agreed within 0.02 eV in 22 of 23 sampled cases, and lowered one O vacancy in a glass by 1.4 eV (23%). Both used only PET-MAD. Further starts from another learned potential lowered 5 of 50 cases by over 0.1 eV, by a median of 0.4 eV (19%) and up to 4.8, and the method says whether this case had those. No search annealed, so a lower form can still be missed, above all in a glass.", "notes": ["In HSE06 the bonding also changed over 5 Å from the defect (O174–Zr223), which is particular to this model, and the bands' shifts include that dipole.", "In LAK and r²SCAN the oxide's inner atoms hold a little charge at the Fermi level, in the tails of the electrode's states or in states of their own.", "In HSE06 the spins of far atoms differ from the clean stack's, which adds noise to that energy."], "conventions": "A formation energy exchanges atoms with O₂ molecules. Edges and peaks count from the Fermi level, and the near atoms' places from the defect, with z rising through the oxide from interface 1 to 2. The barrier runs from the Fermi level to the oxide's conduction edge, and HSE06's is for its own relaxed stack. The bands' shift fades towards a far electrode because the two are shorted. A peak is one in the density of Kohn–Sham states on the oxide's atoms near the defect, between −5 and +2.8 eV, and isn't a charge transition level. An orbital of both spins that lay wholly on those atoms would count as two states. The defect's charge state counts from the clean site, and is inferred from the count of electrons, the spin and the electrode's gain of Bader electrons, where those agree. Other charge states are given if they were found within 0.7 eV in r²SCAN, or 0.35 in HSE06. The electrode's gain is a tenth to four fifths of the charge, since the oxide's polarisation offsets part of it, and its outer layer can take part. The energy of moving this site's O atom elsewhere is the vacancy's formation energy plus that of the O in its new place, in a separate cell with r²SCAN's structure, so the two don't interact. A negative scavenging energy means that the electrode's interior would take it. An O that is added at the interface often takes another's site and pushes that one along it or into the oxide, so its energy depends on this model's structure.", "the_site_in_the_clean_stack_in_r²SCAN": [{"atom": "O280", "bonds_angstrom": ["Zr 2.14", "Zr 2.17", "Zr 2.19", "Zr 2.25"], "bader_charge": -1.34}], "formation_energy_eV": {"HSE06": 5.57, "LAK": 5.77, "r²SCAN": 5.84}, "inferred_charge_state": {"HSE06": "not clear", "LAK": "not clear", "r²SCAN": "not clear"}, "other_charge_states_found_eV_higher": {"HSE06": {"+2": 0.22, "0": 0.13}}, "scavenging_energies_eV": {"between the electrode's inner atoms": {"HSE06": 7.14, "LAK": 7.73, "r²SCAN": 7.46}, "in a vacancy of N that the electrode already has": {"HSE06": 1.55, "LAK": 1.28, "r²SCAN": 1.22}}, "electron_barrier_of_the_clean_interface_eV": {"HSE06": 1.06, "LAK": 0.59, "r²SCAN": 0.61}, "agreement_of_the_functionals": {"formation_energy": "the same sign in all, with a spread of 0.27 eV, or 5% of its mean size"}, "relaxed_structure": {"HSE06": {"bonds_angstrom": {"Zr270": {"O137": 2.02, "O283": 2.12, "O226": 2.18, "O248": 2.19, "O222": 2.25, "O172": 2.33, "O221": 2.74}, "Zr236": {"O249": 2.06, "O215": 2.07, "O140": 2.16, "O248": 2.17, "O161": 2.2, "O274": 2.33}, "Zr163": {"O228": 1.94, "O152": 2.05, "O137": 2.1, "O249": 2.14, "O222": 2.47}, "Zr144": {"O240": 2.02, "O140": 2.03, "O265": 2.06, "O172": 2.08, "O206": 2.12}}, "distances_across_the_vacancy_angstrom": {"Zr270–Zr163": {"now": 3.11, "clean": 3.18}, "Zr236–Zr163": {"now": 3.31, "clean": 3.48}, "Zr236–Zr144": {"now": 3.58, "clean": 3.49}, "Zr270–Zr144": {"now": 3.51, "clean": 3.51}, "Zr270–Zr236": {"now": 3.44, "clean": 3.54}, "Zr163–Zr144": {"now": 4.22, "clean": 4.12}}, "new_bonds_between_host_atoms_angstrom": {"O139–Zr210": 2.28}, "broken_bonds_angstrom": {"O139–Zr163": 2.96, "O174–Zr223": 2.88}, "largest_move_of_a_host_atom_angstrom": {"within 5 Å": 0.54, "beyond": 0.22}, "near_atoms_angstrom": {"Zr270": [-0.98, 1.11, -1.34], "Zr163": [1.17, 1.49, 0.87], "Zr236": [1.6, -1.14, -1.09], "O137": [-0.72, 2.23, 0.32], "Zr144": [-1.49, -1.77, 0.6], "O140": [0.34, -2.45, 0.07], "O172": [-2.49, -0.04, 0.01], "O248": [0.06, -0.46, -2.45], "O249": [2.6, 0.0, 0.3], "O222": [1.1, 1.95, -1.56], "O262": [-1.51, 0.33, 2.56], "O228": [1.18, 0.73, 2.65], "O206": [-1.94, -2.52, -1.33], "O226": [-2.54, 0.14, -2.52], "O240": [-1.2, -2.43, 2.48], "O215": [2.69, -0.14, -2.54], "Zr275": [-3.36, 0.86, 1.65], "O161": [3.02, -2.48, -0.06], "O283": [-0.84, 2.1, -3.21], "O152": [2.33, 3.14, 0.53], "O221": [-3.19, 2.47, -0.45], "O265": [-3.23, -2.87, 0.7], "O274": [2.43, -2.71, -2.61]}}, "r²SCAN": {"bonds_angstrom": {"Zr270": {"O137": 2.01, "O283": 2.12, "O226": 2.17, "O248": 2.21, "O222": 2.26, "O172": 2.32, "O221": 2.7}, "Zr236": {"O249": 2.06, "O215": 2.11, "O140": 2.15, "O248": 2.18, "O161": 2.21, "O274": 2.37}, "Zr163": {"O228": 2.02, "O152": 2.05, "O137": 2.1, "O249": 2.23, "O139": 2.35, "O222": 2.48}, "Zr144": {"O140": 2.04, "O240": 2.06, "O265": 2.1, "O172": 2.14, "O206": 2.19, "O262": 2.35}}, "distances_across_the_vacancy_angstrom": {"Zr270–Zr163": {"now": 3.17, "clean": 3.19}, "Zr236–Zr163": {"now": 3.41, "clean": 3.46}, "Zr270–Zr144": {"now": 3.47, "clean": 3.49}, "Zr236–Zr144": {"now": 3.56, "clean": 3.5}, "Zr270–Zr236": {"now": 3.44, "clean": 3.56}, "Zr163–Zr144": {"now": 4.18, "clean": 4.09}}, "largest_move_of_a_host_atom_angstrom": {"within 5 Å": 0.23, "beyond": 0.13}}}, "other_minima_without_the_electronic_search": {"HSE06": [{"eV_higher": 0.13}, {"eV_higher": 0.22}], "r²SCAN": [{"eV_higher": 0.58}]}, "electrons": {"HSE06": {"oxide_edges_nearest_the_defect_in_the_clean_stack_eV": {"valence": -3.99}, "those_edges_as_the_layer_of_defects_shifts_them_eV": {"valence": -4.05, "conduction": 1.01}, "peaks_that_it_adds_in_that_gap": [{"eV": -1.26, "state": "filled", "states_on_the_near_atoms": 1.8, "mostly_on": ["Zr270", "Zr163", "Zr236"]}], "bader_electrons_gained_by_the_electrode": 0.41, "bader_charges": {"Zr270": 2.17, "Zr236": 2.49, "Zr163": 2.35, "Zr144": 2.61}, "their_changes_from_the_clean_stack": {"Zr270": -0.53, "Zr236": -0.24, "Zr163": -0.36, "Zr144": -0.11}, "spin_on_the_near_atoms_muB": 0.0, "shift_of_the_oxide's_bands_eV_by_distance_from_that_interface": {"4 Å": -0.05, "7 Å": -0.02, "10 Å": -0.06, "12 Å": -0.05, "15 Å": -0.03}}, "LAK": {"oxide_edges_nearest_the_defect_in_the_clean_stack_eV": {"valence": -3.43}, "those_edges_as_the_layer_of_defects_shifts_them_eV": {"valence": -3.47, "conduction": 0.63}, "peaks_that_it_adds_in_that_gap": [{"eV": -1.1, "state": "filled", "states_on_the_near_atoms": 1.8, "mostly_on": ["Zr270", "Zr163", "Zr236", "Zr144"]}], "bader_electrons_gained_by_the_electrode": 0.24, "bader_charges": {"Zr270": 2.07, "Zr236": 2.47, "Zr163": 2.45, "Zr144": 2.59}, "their_changes_from_the_clean_stack": {"Zr270": -0.61, "Zr236": -0.25, "Zr163": -0.25, "Zr144": -0.13}, "spin_on_the_near_atoms_muB": 0.0, "shift_of_the_oxide's_bands_eV_by_distance_from_that_interface": {"4 Å": -0.04, "7 Å": -0.02, "10 Å": -0.03, "13 Å": -0.01, "15 Å": -0.01}}, "r²SCAN": {"oxide_edges_nearest_the_defect_in_the_clean_stack_eV": {"valence": -3.32}, "those_edges_as_the_layer_of_defects_shifts_them_eV": {"valence": -3.35, "conduction": 0.65}, "peaks_that_it_adds_in_that_gap": [{"eV": -0.95, "state": "filled", "states_on_the_near_atoms": 1.7, "mostly_on": ["Zr270", "Zr163", "Zr236", "Zr144"]}], "bader_electrons_gained_by_the_electrode": 0.23, "bader_charges": {"Zr270": 2.1, "Zr236": 2.43, "Zr163": 2.41, "Zr144": 2.55}, "their_changes_from_the_clean_stack": {"Zr270": -0.55, "Zr236": -0.25, "Zr163": -0.26, "Zr144": -0.13}, "spin_on_the_near_atoms_muB": 0.0, "shift_of_the_oxide's_bands_eV_by_distance_from_that_interface": {"4 Å": -0.04, "7 Å": -0.02, "10 Å": -0.03, "13 Å": -0.02, "15 Å": -0.01}}}, "run_times": ["search of the defect's forms with the learned potential PET-MAD, 5 runs (285 to 287 atoms): 109 to 339 s each on 16 vCPUs (AMD EPYC, Intel Xeon).", "relaxation with r²SCAN, 24 runs (285 to 287 atoms): 113 to 3,338 s each on 16 vCPUs (AMD EPYC, Intel Xeon).", "single point with r²SCAN, 7 runs (285 to 287 atoms): 1,013 to 2,444 s each on 16 vCPUs (AMD EPYC, Intel Xeon).", "relaxations with a learned potential, and not DFT, 5 runs (285 to 287 atoms): 9 to 17 s each on one shared H100.", "single point with r²SCAN, 6 runs (285 to 287 atoms): 737 to 1,244 s each on 32 vCPUs (AMD EPYC, Intel Xeon).", "single point with HSE06, 3 runs (285 to 286 atoms): 205 to 397 s each on one H200.", "relaxation with HSE06, 5 runs (285 to 286 atoms): 54 to 138 s each on one H100.", "single point with HSE06, 6 runs (285 to 287 atoms): 210 to 456 s each on one H100.", "single point with LAK, 7 runs (285 to 287 atoms): 1,335 to 4,947 s each on 16 vCPUs (AMD EPYC, Intel Xeon).", "survey of an interstitial's places with the learned potential PET-MAD, 2 runs (287 atoms): 127 to 164 s each on 16 vCPUs (AMD EPYC, Intel Xeon).", "single point with PBEsol, 5 runs (285 to 287 atoms): 703 to 1,649 s each on 16 vCPUs (AMD EPYC, Intel Xeon)."]}